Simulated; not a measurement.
{"material": "amorphous N₃₆B₃₅Si₂₉ at 2.561 g/cm³", "nominal_atomic_percent": {"B": 35.0, "N": 36.0, "Si": 29.0}, "how_its_cells_were_made": "Learned potentials (NEPs) cooled 6 melts of about 100 atoms (starting temperature 3600 to 3900 K) at 7.8 to 34 K/ps, at the stated density. Of several coolings of each, the amorphous one of lowest energy was annealed by the learned potential PET-MAD. The amorphous ones were 3 from NEP89 and 1 from the NEP fitted to PBEsol. VASP, in r²SCAN+rVV10 without spin, then relaxed each glass's atoms at 0 K. Springs hindered gas molecules from forming while it was hot. The density is an input. So fast a quench leaves far more dangling bonds than a real film has, and the composition may really crystallise or unmix.", "cell": "Number 2 of 4. One cell's values scatter about the glass's.", "atoms_in_the_cell": {"B": 35, "N": 35, "Si": 29}, "structure": {"method": "A learned potential's quench, last relaxed in r²SCAN+rVV10 by our DFT code.", "cubic_cell_side_angstrom": 10.295, "positions_angstrom": {"B": [[1.73, 1.58, 5.92], [3.58, 6.37, 9.4], [1.94, 5.19, 0.45], [6.52, 1.76, 4.03], [1.55, 5.48, 5.62], [0.59, 3.58, 1.67], [10.26, 1.43, 2.83], [7.76, 3.01, 0.71], [5.94, 2.54, 2.58], [8.48, 0.0, 4.31], [4.43, 8.81, 7.29], [6.45, 9.61, 0.58], [1.23, 3.38, 4.23], [7.75, 0.9, 2.12], [0.71, 3.51, 6.9], [4.5, 4.6, 2.98], [6.8, 3.4, 7.26], [3.01, 9.83, 5.44], [5.26, 8.05, 9.54], [5.14, 0.1, 9.04], [9.65, 1.97, 5.39], [5.34, 7.78, 1.85], [0.53, 3.57, 9.43], [9.34, 3.75, 3.64], [6.16, 1.78, 0.2], [9.22, 10.26, 9.37], [9.77, 8.17, 3.57], [3.45, 0.82, 7.51], [9.49, 1.93, 8.03], [7.47, 8.82, 2.72], [3.04, 6.94, 6.89], [9.23, 2.14, 0.38], [0.69, 10.11, 4.53], [1.65, 5.48, 3.03], [1.74, 5.32, 8.18]], "N": [[9.17, 1.37, 6.72], [5.0, 6.65, 9.27], [3.65, 9.88, 6.73], [6.87, 1.98, 1.5], [0.73, 2.67, 5.61], [1.81, 0.34, 5.25], [2.72, 6.38, 8.2], [0.1, 3.05, 8.11], [7.5, 9.72, 1.56], [7.46, 0.84, 3.59], [5.08, 9.05, 8.54], [4.37, 7.5, 6.7], [3.1, 6.01, 0.41], [6.38, 7.94, 2.91], [3.4, 8.93, 4.36], [9.11, 1.38, 9.32], [0.17, 3.02, 0.42], [2.12, 6.81, 5.76], [5.72, 8.39, 0.55], [1.25, 4.9, 4.33], [8.6, 8.96, 3.61], [0.19, 2.99, 3.01], [2.44, 6.69, 2.99], [9.85, 6.98, 2.65], [1.35, 4.77, 6.88], [6.12, 0.41, 10.03], [2.69, 1.89, 6.92], [1.4, 4.76, 1.74], [9.27, 1.08, 1.69], [8.77, 3.13, 4.76], [1.38, 4.72, 9.45], [0.68, 8.7, 4.18], [5.67, 3.94, 2.34], [9.87, 0.79, 4.27], [4.22, 1.1, 8.67]], "Si": [[0.61, 9.26, 8.59], [8.37, 8.91, 8.11], [1.86, 0.81, 1.92], [6.11, 1.62, 6.16], [10.2, 7.08, 9.37], [2.18, 7.75, 4.29], [8.7, 6.56, 5.45], [4.24, 2.59, 9.7], [6.29, 5.67, 9.93], [7.99, 0.12, 6.34], [8.78, 5.67, 3.15], [6.73, 3.41, 9.23], [3.88, 6.3, 2.02], [3.68, 9.49, 2.7], [2.15, 9.12, 0.82], [0.24, 7.77, 1.25], [4.01, 1.46, 2.44], [5.33, 6.08, 6.89], [8.05, 6.72, 8.86], [10.17, 7.67, 7.05], [7.16, 3.56, 5.27], [7.51, 5.36, 7.03], [6.82, 6.82, 4.16], [4.87, 4.02, 7.71], [7.05, 4.74, 1.61], [3.98, 2.73, 6.05], [9.26, 9.71, 0.92], [3.26, 3.13, 3.86], [5.44, 5.13, 4.72]]}}, "density": {"method": "It's an input.", "g_per_cm3": 2.56}, "pressure": {"method": "The static pressure at that density, in r²SCAN+rVV10 by our DFT code.", "known_error": "It was within 1.5 GPa of VASP's in 19 films. It depends on the quench, and isn't a prediction of a deposited film's stress.", "gpa": 3.4}, "thermal_conductivity": {"method": "Calculated by the harmonic theory of Allen and Feldman, in r²SCAN+rVV10 without spin, by our plane-wave PAW DFT code. That relaxed the cell's atoms again at its volume, to 0.003 eV/Å, and found its force constants by perturbation theory, at 500 eV and the k-point (¼, ¼, ¼). They were interpolated to 4×4×4 wavevectors. The long-ranged forces of the Born charges are left out in this cell, where the filled and empty levels at that k-point, which may be a defect's, lie within 0.5 eV, and the levels there are smeared by 0.05 eV. A mode's diffusivity sums its couplings to the others by the heat flux, and we gave that sum's delta function a Gaussian's standard deviation of 1.9 meV, which is four spacings of the lower half of the modes. The modes have Bose–Einstein statistics, and the structure is frozen at every temperature. Anharmonicity, the long free paths of sound waves, any electrons' heat and a film's interfaces are left out.", "known_error": "It failed its check, and can read far too low. For 17 films of silicon nitride, silicon and carbon at room temperature, it gave a median 0.7 of the measured value, and 0.4 to 1.0 for eight in ten. It told them apart no better than one constant does. Hydrogenated silicon came out at a third of the measured value, and a bulk diamond-like carbon at under a tenth. Three carbon films read 0.8 to 1.5 at room temperature, and 0.4 to 0.9 at 100 K.", "at_300_k_w_per_m_k": 1.05, "along_x_y_and_z_at_300_k_w_per_m_k": [0.786, 0.945, 1.41], "by_temperature_w_per_m_k": {"100 K": 0.384, "150 K": 0.604, "200 K": 0.787, "250 K": 0.933, "300 K": 1.05, "400 K": 1.21, "500 K": 1.31, "600 K": 1.38}}, "notes_on_the_results": {"remarks": ["2 of the 6 melts ended with crystallites or stacked layers, and are left out."]}, "run_times": ["r²SCAN+rVV10 relaxation, perturbation theory and Allen–Feldman sums in our DFT code (99 atoms): 448 s on 16 vCPUs (AMD EPYC)."]}